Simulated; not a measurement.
{"formula": "SrZnOSe", "space_group": "Cmc2_1", "property": "electronic permittivity and Born charges", "method": {"name": "HSE06 perturbation theory, with the ions held, on the structure from r²SCAN", "program": "dft", "known_error": "In our tests of HSE06 on 19 crystals without moments, the electronic permittivity was typically 2% from the measured one, and at worst 35% too low."}, "notes": ["The indices and the reflectance, at normal incidence, hold well below the gap and above the vibrations, and the polarisability is by Clausius and Mossotti's relation. A single permittivity is a mean over directions, and the single index and the reflectance follow from the mean electronic permittivity. The principal indices are listed lowest first, and the birefringence is their spread.", "Tensors have x along a and y in the plane of a and b, and a Born tensor is that of the atom at its site's listed position, with a row for each direction of the field.", "The structure's stability wasn't tested in HSE06.", "The remaining notes are on the crystal's structure and ground state.", "The gap in r²SCAN is typically 20 to 30% too narrow, by our tests."], "caution": "The crystal's structure or ground state is in some doubt; see the notes after the results.", "values": {"electronic_permittivity": 4.41, "refractive_index": 2.1, "principal_refractive_indices": [2.039, 2.045, 2.214], "birefringence": 0.175, "reflectance_below_the_gap": 0.126, "electronic_polarisability_Å3_per_formula_unit": 10.7, "electronic_permittivity_tensor": [[4.9, 0, 0], [0, 4.16, 0], [0, 0, 4.18]], "born_charges_e": [{"site": "Sr", "mean": 2.47, "tensor": [[2.6, 0, 0], [0, 2.39, 0.14], [0, 0.28, 2.43]]}, {"site": "Zn", "mean": 2.09, "tensor": [[2.33, 0, 0], [0, 2.01, 0.02], [0, -0.19, 1.93]]}, {"site": "O", "mean": -2.46, "tensor": [[-2.33, 0, 0], [0, -2.58, -0.61], [0, -0.33, -2.45]]}, {"site": "Se", "mean": -2.1, "tensor": [[-2.59, 0, 0], [0, -1.82, 0.12], [0, 0.06, -1.9]]}]}, "structure": {"cell": {"a": 4.055, "b": 13.526, "c": 6.13}, "sites": [["Sr", "4a", 0, 0.1484, 0], ["Zn", "4a", 0, 0.4393, 0.0967], ["O", "4a", 0, 0.4432, 0.4184], ["Se", "4a", 0, 0.1629, 0.4999]], "relaxed_in": "r²SCAN", "starting_structure": "a calculated one from the Open Quantum Materials Database"}, "ground_state": {"method": "r²SCAN", "program": "dft", "energy_above_hull_meV_per_atom": 21, "magnetic_order": "none"}, "notes_on_the_results": {"notes": ["The remaining notes are on the crystal's structure and ground state.", "Another structure of this formula, one from OQMD in space group P6_3mc, lies 21 meV per atom below the crystal."]}, "run_times": {"this_property": ["HSE06 single point (8 atoms, 24 k-points): 7 s on 16 vCPUs (AMD EPYC).", "HSE06 DFPT permittivity and Born charges with their ground state (8 atoms, 24 k-points, further k-points of its own for the field's response): 4.7 min on 16 vCPUs (Intel Xeon).", "Together these used 77 vCPU-minutes."]}}